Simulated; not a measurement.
{"formula": "AgGaS2", "space_group": "Pna2_1", "property": "point defect", "of": {"defect": "Ag on Ga's site"}, "method": {"name": "HSE06 supercell at one k-point, with the atoms held where r²SCAN left them after a search in PBEsol, and corrected for its size", "program": "VASP 6.6.1, with our DFT code for the band gap and the permittivities, and pydefect 0.10.1 for the correction"}, "notes": ["Charges from +2 to −4 were calculated, in a supercell of 64 atoms whose images lie 12.3 Å apart. There, at one mean-value k-point, away from Γ, VASP relaxed 22 defect structures with PBEsol, and then, with r²SCAN, the best at each charge that the defect held. A relaxation stops, often at its first step in the second functional, once it is predicted to gain under 4 meV more in the first or 8 meV in the second, and that gain is counted. One that runs out of steps may have up to 50 meV left. The size correction (after Kumagai and Oba) uses a static permittivity of 8.7 to 9.1 by axis.", "Where Ag has a partly filled d or f shell, its levels are less sure, since its structures and spins come from semilocal functionals, and a hybrid too can misplace such a shell.", "Each charge's spin was chosen at a k-point that splits degenerate levels, and in PBEsol unless another came close there, so a higher one may be the true one. Only the nearest neighbours are listed, so longer bonds may be left out.", "The remaining notes are on the crystal's structure and ground state.", "r²SCAN puts Cu's and Ag's filled d levels too high, so such a compound's gap is typically 0.6 to 1.1 eV too narrow, and can close."], "caution": "Some of these results are doubtful; see the notes after them.", "structure": {"cell": {"a": 6.631, "b": 8.043, "c": 6.478}, "sites": [["Ag", "4a", 0.0856, 0.1263, 0], ["Ga", "4a", 0.0689, 0.6261, 0.008], ["S", "4a", 0.0589, 0.6083, 0.6545], ["S", "4a", 0.1001, 0.1404, 0.6097]], "relaxed_in": "r²SCAN", "starting_structure": "a guess, made by putting other elements into another crystal's structure, and relaxing or resizing it with learned potentials"}, "values": {"host_band_gap_eV": 2.38, "stable_charges": [0, -1, -2], "further_charges_may_be_stable": true, "transition_levels": [{"charges": "0/-1", "above_valence_band_eV": 0.63, "below_conduction_band_eV": 1.76}, {"charges": "-1/-2", "above_valence_band_eV": 1.29, "below_conduction_band_eV": 1.1}]}, "ground_state": {"method": "r²SCAN", "program": "our DFT code", "energy_above_hull_meV_per_atom": 0, "magnetic_order": "none"}, "notes_on_the_results": {"notes": ["VASP then ran HSE06 on six of the defect's structures and on the perfect cell, with the atoms held. Those are the states that were stable in r²SCAN or might become so, with any other spin that lay lowest in PBEsol but that neither of the two could hold, and the hybrid hasn't tested any other charge. The valence-band top is the perfect cell's highest level, moved by r²SCAN's step from its k-point to the true top, and the gap of 2.4 eV is HSE06's by our DFT code.", "A carrier is widely spread in the hybrid. In so small a cell its exchange with itself and the size correction then make its level too deep, so that isn't settled.", "A charge of +1 isn't counted, since its last carriers are probably the band's own, which only so small a cell holds near the defect.", "As the Fermi level rises through the gap, the defect's charge seems to go from +1 to 0, then −1, then −2. (+1/0) isn't settled, and came out 0.07 eV above the valence-band top and 2.32 eV below the conduction-band bottom. (0/−1) lies 0.63 eV above the valence-band top and 1.76 eV below the conduction-band bottom. (−1/−2) lies 1.29 eV above the valence-band top and 1.10 eV below the conduction-band bottom.", "Counting from the valence-band top, the study from r²SCAN's energies, in the same gap, has (0/−1) at 0.91 eV; (−1/−2) at 1.53 eV.", "At a charge of −2, it has 4 S at 2.50 Å, where Ga had 4 S at 2.29 Å. At a charge of −1, with one unpaired electron and 63% of the atoms' spin on one Ag and three S, it has 4 S at 2.43 to 2.52 Å, where Ga had 4 S at 2.29 Å. At a charge of 0, with two unpaired electrons and 54% of the atoms' spin on one Ag and three S, it has 4 S at 2.45 to 2.48 Å, where Ga had 4 S at 2.29 Å. At a charge of +1, with three unpaired electrons and 53% of the atoms' spin on one Ag and four S, it has 4 S at 2.44 to 2.48 Å, where Ga had 4 S at 2.29 Å.", "At a charge of +1 a carrier has a wide orbital, which in so small a cell gains up to 0.09 eV too much by exchange with itself, so it may be bound that much less.", "Another form of this crystal is 3 meV per atom lower, so this one may be unstable to a distortion that this supercell can't hold."], "on_the_method": {"known_error": "This sort of defect wasn't checked systematically, but donors' levels deeper than 0.1 eV were 0.3 eV from measured ones on average, and anion vacancies' 0.5 eV."}}, "run_times": {"this_property": ["Our DFT code, r²SCAN single point (16 atoms, 36 k-points): 17 s on 4 vCPUs (AMD EPYC).", "Our DFT code, HSE06 single point with band energies (16 atoms, 36 k-points, bands at 1 k-point): 1.8 min on 16 vCPUs (AMD EPYC).", "Our DFT code, r²SCAN single point with band energies (16 atoms, 64 k-points, bands at 4 k-points): 21 s on 4 vCPUs (AMD EPYC).", "Our DFT code, r²SCAN DFPT Γ-point phonons, permittivity and Born charges with their ground state (16 atoms, 48 k-points, further k-points of its own for the field's response): 1.9 min on 16 vCPUs (AMD EPYC).", "pydefect, finite-size charge corrections, 38 runs: 2 to 3 s each on 4 vCPUs, summing to 78 s.", "Its runs, timed or not, include those on the perfect crystal, and the semilocal search for the defect's structures."]}}